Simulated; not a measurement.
{"formula": "TiAu2", "space_group": "I4/mmm", "property": "relaxed structure and ground state", "method": {"name": "HSEsol", "program": "dft", "in_general": "The crystal is relaxed with density functional theory in a plane-wave PAW code, using HSEsol, a hybrid of PBEsol with a quarter of exact exchange at short range, with spin. DFT starts from a learned potential's guess (PET-MAD or PET-OMat) where that lies near the starting structure, and from the starting structure too where the guess goes far. A few collinear magnetic orders are tried wherever a moment survives, and the relaxation keeps the starting symmetry unless such an order lowers it. All this is at 0 K, for perfectly ordered crystals, without zero-point energy, spin–orbit coupling, a Hubbard U or long-range dispersion forces. Here r²SCAN relaxes each crystal first and searches its magnetic orders. HSEsol then relaxes it again on a coarser k-mesh, and its energy is corrected to the usual mesh by the change that r²SCAN shows between the two. In HSE06, where we tested it, that leaves an error of about 2 meV per atom in an insulator, and up to 20 in a metal. Where both functionals give a crystal no moments and a gap of over 0.15 eV, and r²SCAN shows that the coarser mesh displaces its structure, that is corrected in the same way.", "caveats": ["In a magnetic alloy or element, HSEsol has several states of the d orbitals, and one of lower symmetry may lie below this one. In our tests in HSE06 one did in four of eight such metals, by 0.04 to 0.21 eV per atom. Opposed spins can themselves lower the symmetry and reach such a state, so the difference between the two orders may be off by as much.", "HSEsol keeps HSE06's screening length, which HSE06's authors chose partly by its agreement with 13 solids' measured band gaps."]}, "notes": ["In a magnetic alloy or element, HSEsol has several states of the d orbitals, and one of lower symmetry may lie below this one. In our tests in HSE06 one did in four of eight such metals, by 0.04 to 0.21 eV per atom. Opposed spins can themselves lower the symmetry and reach such a state, so the difference between the two orders may be off by as much.", "HSEsol began from r²SCAN's result, and ran on a coarser k-mesh. Its energy is corrected to the usual mesh by the change that r²SCAN shows between the two, which in a metal leaves it uncertain by 5 to 20 meV per atom."], "structure": {"cell": {"a": 3.393, "c": 8.553}, "sites": [["Ti", "2a", 0, 0, 0], ["Au", "4e", 0, 0, 0.3357]], "relaxed_in": "HSEsol", "starting_structure": "a calculated one from the Materials Project", "before_relaxation": {"space_group": "I4/mmm", "cell": {"a": 3.437, "c": 8.579}, "sites": [["Ti", "2a", 0, 0, 0], ["Au", "4e", 0, 0, 0.3356]]}}, "values": {"volume_Å3_per_atom": 16.41, "density_g_per_cm3": 14.9, "formation_energy_eV_per_atom": -0.476, "band_gap_eV": 0.0, "magnetic_order": "antiferromagnetic", "net_spin_moment_μB_per_formula_unit": 0.0, "largest_atomic_spin_moment_μB": 0.72}, "notes_on_the_results": {"notes": ["Relaxed TiAu₂: space group I4/mmm, 3 atoms in the primitive cell, 16.41 Å³ per atom, 14.90 g/cm³", "Neighbours: Ti has 10 Au (8 at 2.78 and 2 at 2.87 Å) and 4 Ti at 3.39 Å. Au has 5 Ti (4 at 2.78 and 1 at 2.87 Å) and 5 Au at 2.81 Å.", "Formation energy: −0.476 eV per atom, from ω-Ti (space group P6/mmm, ferrimagnetic in the lowest state that our search found in HSEsol, unlike the real metal; HSEsol puts this form 27 meV per atom lower than hcp Ti) and fcc Au (space group Fm-3m).", "Magnetism: antiferromagnetic, with no net moment. Spins are parallel out to 4.80 Å, and opposed in all of the Ti–Ti pairs at 4.90 Å and in none at 6.79 Å. The spins form alternating (001) layers, 4.3 Å apart. The moments within atomic spheres, whose radii are about 0.4 of each atom's shortest bond and so grow with it, are Ti ±0.72, Au ±0.03 μB. r²SCAN searched the magnetic orders from six collinear starts, and its best with opposed spins was then relaxed in HSEsol, as were parallel spins. In HSEsol it lies 17.4 meV per Ti below them, give or take 60 on these k-meshes, which is too little to rank them. In r²SCAN itself, the best order with opposed spins lies 18.0 meV per Ti below parallel spins.", "r²SCAN had relaxed the crystal to 16.87 Å³ per atom.", "Band gap (HSEsol): none, so it is a metal."]}, "run_times": {"this_calculation": ["r²SCAN single point, 11 runs: from 3 s (3 atoms, 200 k-points, spin-polarised) to 13 s (3 atoms, 4,608 k-points, spin-polarised) on 4 vCPUs (AMD EPYC), summing to 72 s.", "r²SCAN single point, 2 runs (spin-polarised): 11 s (12 atoms, 256 k-points, light settings) and 12 s (6 atoms, 2,000 k-points) on 16 vCPUs.", "r²SCAN relaxation (3 atoms, 864 k-points, spin-polarised, 6 steps): 8 s on 4 vCPUs (AMD EPYC).", "r²SCAN relaxation (3 atoms, 4,000 k-points, spin-polarised, 6 steps): 19 s on 16 vCPUs (Intel Xeon).", "r²SCAN single point (6 atoms, 300 k-points, spin-polarised, light settings): 15 s on 4 vCPUs (AMD EPYC).", "HSEsol single point, 4 runs (spin-polarised): from 62 s (3 atoms, 576 k-points) to 2.7 min (6 atoms, 288 k-points) on 16 vCPUs, summing to 6.5 min.", "HSEsol relaxation, 2 runs (spin-polarised, 5 steps): 3.0 min (3 atoms, 576 k-points) and 6.9 min (6 atoms, 288 k-points) on 16 vCPUs (AMD EPYC).", "Together these used 4.7 vCPU-hours."]}}